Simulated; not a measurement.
{"formula": "Ge3AsP2", "space_group": "C2/m", "property": "band gap", "method": {"name": "HSE06, without phonons or spin–orbit coupling, but for the values that name the coupling", "program": "dft", "known_error": "In our tests on 150 semiconductors to which it gave 1 to 4 eV, HSE06 missed the measured gap by 0.3 eV on average, and was up to about 1 eV too narrow in ionic ones."}, "notes": ["HSE06's band edges were sought on its k-mesh, at points where the ground state's bands lie at or near their edges, and where its own levels pointed to a narrower gap. So a place that symmetry doesn't fix is usually taken from those bands, and is only rough.", "Coordinates of k are in the reciprocal axes of the conventional cell."], "values": {"band_gap_eV": 1.12, "gap_type": "indirect", "valence_top_at": "zone-boundary point k = (1, 0, −0.5)", "conduction_bottom_at": "near k = (1, 0.47, −0.5)", "least_direct_gap_eV": 1.28, "least_direct_gap_at": "zone-boundary point k = (1, 0, −0.5)", "band_gap_with_spin_orbit_eV": 1.12}, "structure": {"cell": {"a": 15.775, "b": 3.68, "c": 9.45, "beta": 103.79}, "sites": [["Ge", "4i", 0.069, 0, 0.0923], ["Ge", "4i", 0.2524, 0, 0.7077], ["Ge", "4i", 0.3708, 0, 0.5801], ["As", "4i", 0.3407, 0, 0.958], ["P", "4i", 0.0393, 0, 0.3271], ["P", "4i", 0.3435, 0, 0.3259]], "relaxed_in": "r²SCAN+rVV10", "starting_structure": "a calculated one from the Open Quantum Materials Database"}, "ground_state": {"method": "r²SCAN+rVV10", "program": "dft", "energy_above_hull_meV_per_atom": 4, "band_gap_eV": 0.73, "magnetic_order": "none"}, "notes_on_the_results": {"notes": ["Spin–orbit coupling doesn't change the gap in r²SCAN on this structure, and so is taken not to change HSE06's."]}, "run_times": {"this_property": ["HSE06 single point with band energies (12 atoms, 60 k-points, bands at 6 k-points): 40 s on 16 vCPUs (AMD EPYC).", "r²SCAN single point, 2 runs (12 atoms): 9 s (36 k-points) and 19 s (150 k-points) on 4 vCPUs (AMD EPYC).", "r²SCAN single point with band energies, 2 runs (12 atoms, 108 k-points): 13 s (bands at 52 k-points) and 19 s (bands at 139 k-points) on 16 vCPUs (AMD EPYC).", "r²SCAN+SOC single point with band energies (12 atoms, 60 k-points, with a search for the band edges over many further k-points): 19 s on 16 vCPUs (AMD EPYC).", "Together these used 26 vCPU-minutes.", "Of these, the runs added for a study of the band edges with spin–orbit coupling (methods run: r²SCAN, r²SCAN+SOC) used 15 vCPU-minutes.", "A calculation may also rest on runs that weren't added for it."]}}